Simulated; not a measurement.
{"formula": "BaNiO3", "space_group": "P6_3/mmc", "property": "point defect", "of": {"defect": "Ba vacancy"}, "method": {"name": "HSE06 supercell at one k-point, with the atoms held where r²SCAN left them after a search in PBEsol, and corrected for its size", "program": "VASP 6.6.1, with our DFT code for the band gap and the permittivities, and pydefect 0.10.1 for the correction", "known_error": "This sort of defect wasn't checked systematically, but donors' levels deeper than 0.1 eV were 0.3 eV from measured ones on average, and anion vacancies' 0.5 eV."}, "notes": ["Charges from +2 to −2 were calculated, in a supercell of 60 atoms whose images lie 9.6 Å apart. There, at one mean-value k-point, away from Γ, VASP relaxed 27 defect structures with PBEsol, and then, with r²SCAN, the best at each charge that the defect held. A relaxation stops, often at its first step in the second functional, once it is predicted to gain under 4 meV more in the first or 8 meV in the second, and that gain is counted. One that runs out of steps may have up to 50 meV left. The size correction (after Kumagai and Oba) uses a static permittivity of 12 to 103 by axis.", "VASP then ran HSE06 on six of the defect's structures and on the perfect cell, with the atoms held. Those are the states that were stable in r²SCAN or might become so, and the hybrid hasn't tested any other charge. The valence-band top is the perfect cell's highest level, moved by r²SCAN's step from its k-point to the true top, and the gap of 3.3 eV is HSE06's by our DFT code.", "At a charge of 0 or above, the vacancy's holes can bond the anions around it in many ways. So further starting structures brought those anions together, or moved one towards the empty site. The most promising new structures, if any, were also relaxed in r²SCAN, and count where it finds them clearly lower. A still lower one isn't ruled out.", "The host's Ni may turn high-spin beside a defect, which wasn't sought, so lower states may have been missed.", "In such a compound of Ni, HSE06's gap may be too wide as well as too narrow, and the levels' depths err with it.", "The remaining notes are on the crystal's structure and ground state.", "The gap in r²SCAN is typically 20 to 30% too narrow, by our tests."], "caution": "Some of these results are doubtful; see the notes after them.", "values": {"host_band_gap_eV": 3.25, "stable_charges": null, "transition_levels": [{"charges": "+2/-2", "above_valence_band_eV": null, "below_conduction_band_eV": null}]}, "structure": {"cell": {"a": 5.65, "c": 4.779}, "sites": [["Ba", "2c", "1/3", "2/3", 0.25], ["Ni", "2a", 0, 0, 0], ["O", "6h", 0.8533, 0.7066, 0.25]], "relaxed_in": "r²SCAN", "starting_structure": "a measured one from the Crystallography Open Database"}, "ground_state": {"method": "r²SCAN", "program": "our DFT code", "energy_above_hull_meV_per_atom": 0, "magnetic_order": "none"}, "notes_on_the_results": {"notes": ["In a hybrid, at least one of this crystal's defects came out stable throughout the gap with its spin spread over many atoms. So the host's own atoms probably take moments in any cell that has spin, which then lies far too low beside those that were run without it. No charge or level here is settled.", "As the Fermi level rises through the gap, the defect's charge seems to go from +2 to −2. (+2/−2) isn't settled, and came out 0.75 eV above the valence-band top and 2.51 eV below the conduction-band bottom. It takes more than one electron at once (negative U), and there the charge +1 lies 1.13 eV higher, 0 lies 0.18 eV higher and −1 lies 0.29 eV higher.", "Counting from the valence-band top, the study from r²SCAN's energies, in the same gap, has (+2/−2) at 0.73 eV.", "At a charge of −2, its 12 nearest O (at first 2.83 to 3.01 Å away) move about 0.05 Å outwards. At a charge of +2, its 12 nearest O (at first 2.83 to 3.01 Å away) move by up to 0.2 Å outwards and 0.7 Å inwards, and 4 atoms have between them formed 2 O–O bonds of 1.44 Å.", "At a charge of −1, HSE06 leaves a force of 1.3 eV/Å, net of any in the perfect cell, on an atom of a localised state that misses being stable by 0.29 eV, so that state might gain up to some tenths of an eV by relaxing."]}, "run_times": {"this_property": ["Our DFT code, r²SCAN single point (10 atoms, 80 k-points): 6 s on 4 vCPUs (AMD EPYC).", "Our DFT code, HSE06 single point with band energies (10 atoms, 80 k-points, bands at 2 k-points): 32 s on 16 vCPUs (AMD EPYC).", "Our DFT code, r²SCAN single point with band energies (10 atoms, 150 k-points, bands at 4 k-points): 6 s on 4 vCPUs (AMD EPYC).", "Our DFT code, r²SCAN DFPT Γ-point phonons, permittivity and Born charges with their ground state (10 atoms, 150 k-points, further k-points of its own for the field's response): 18 s on 16 vCPUs (AMD EPYC).", "Our DFT code, r²SCAN DFPT Γ-point phonons with their ground state (10 atoms, 576 k-points): 37 s on 16 vCPUs (AMD EPYC).", "pydefect, finite-size charge corrections, 35 runs: 2 to 11 s each on 4 vCPUs, summing to 2.0 min.", "Its runs, timed or not, include those on the perfect crystal, and the semilocal search for the defect's structures."]}}